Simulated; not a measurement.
{"formula": "CaPtAu2Ga4", "space_group": "R-3m", "property": "plasma frequency and Fermi velocity", "method": {"name": "r²SCAN", "program": "The DFT code and BoltzTraP2 26.3.1", "known_error": "In our tests on 28 metals, its plasma frequencies missed the measured ones by 13% in the median and were mostly too high, most of all in the magnets Fe and FeSn, at 1.7 and 2.6 times the measured."}, "notes": ["BoltzTraP2 interpolated the bands from 1008 irreducible k-points. The sums over the Fermi surface are at 300 K, without spin–orbit coupling. The plasma frequency is Drude's, unscreened. All electrons are taken to have one mean free path λ, which isn't calculated. Correlations that make electrons heavier are left out."], "values": {"plasma_frequency_eV": 6.04, "rms_fermi_velocity_1e5_m_per_s": 8.98, "resistivity_times_mean_free_path_1e-16_ohm_m2": 12.8, "lowest_plasma_frequency_eV": 1.92, "highest_plasma_frequency_eV": 7.27, "resistivity_times_mean_free_path_along_best_axis_1e-16_ohm_m2": 9.07, "resistivity_times_mean_free_path_along_worst_axis_1e-16_ohm_m2": 76.3}, "structure": {"cell": {"a": 4.303, "c": 29.478}, "sites": [["Ca", "3a", 0, 0, 0], ["Pt", "3b", 0, 0, 0.5], ["Au", "6c", 0, 0, 0.2707], ["Ga", "6c", 0, 0, 0.139], ["Ga", "6c", 0, 0, 0.4132]], "relaxed_in": "r²SCAN", "starting_structure": "a calculated one from the Alexandria database"}, "ground_state": {"method": "r²SCAN", "program": "dft", "energy_above_hull_meV_per_atom": 117, "magnetic_order": "none"}, "notes_on_the_results": {"notes": ["The plasma frequency is 7.27 eV in the ab plane and 1.92 along c, with a root mean square of 6.04. On their own k-mesh, these sums have 0.34 states per eV and atom at the Fermi level.", "The resistivity times λ is 9.07 × 10⁻¹⁶ Ω m² in the ab plane and 76.3 along c, with a harmonic mean of 12.8."]}, "run_times": {"this_property": ["r²SCAN single point with band energies (8 atoms, 392 k-points, bands at 66 k-points): 27 s on 4 vCPUs (Intel Xeon).", "r²SCAN single point with band energies, 6 runs (8 atoms, 392 k-points): from 17 s (bands at 144 k-points) to 35 s (bands at 1,008 k-points) on 16 vCPUs (Intel Xeon), summing to 2.5 min.", "BoltzTraP2, band interpolation and Boltzmann transport, 4 runs (8 atoms, 6 bands): from 7 s (66 irreducible k-points) to 11 s (1,008 irreducible k-points) on 4 vCPUs (Intel Xeon), summing to 35 s.", "Together these used 44 vCPU-minutes."]}}